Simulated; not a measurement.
{"formula": "KNa3(SeO3)2", "space_group": "P-3", "property": "relaxed structure and formation energy", "method": {"name": "r²SCAN", "program": "dft", "known_error": "On oxides and halides in our tests, it missed measured formation enthalpies by 0.07 eV per atom and volumes by 1% on average. Its competing phases and elements may have used any of our builds. Put on one zero, their energies agreed within 0.13 meV per atom in nine of ten, but about one magnetic run in fifty ended in another state."}, "notes": ["A learned potential took the relaxation's first steps, and DFT finished it. No distortion of lower symmetry was looked for, except any that an order of spins or orbitals brings, so the crystal may be unstable against one.", "The hull is built from a list of measured and predicted phases of these elements, in the same method. Most of those were relaxed by a learned potential and then loosely by DFT, which in a few left the potential's cell as it was.", "A label such as Na1 counts that element's sites, in the structure's order.", "The formation energy is relative to bcc K, bcc Na, trigonal Se and O₂ molecules.", "Our list of phases has no other structure of this formula, so none was compared.", "The gap in r²SCAN is typically 20 to 30% too narrow, by our tests."], "structure": {"cell": {"a": 5.666, "c": 6.77}, "sites": [["K", "1a", 0, 0, 0], ["Na", "1b", 0, 0, 0.5], ["Na", "2d", "1/3", "2/3", 0.3851], ["Se", "2d", "1/3", "2/3", 0.8172], ["O", "6g", 0.0851, 0.3796, 0.7084]], "relaxed_in": "r²SCAN", "before_relaxation": {"source": "a calculated one, made by putting other elements into a structure from the Materials Project or the Crystallography Open Database and relaxing it with the learned potential PET-OMat", "space_group": "P-3", "cell": {"a": 5.771, "c": 6.942}, "sites": [["K", "1a", 0, 0, 0], ["Na", "1b", 0, 0, 0.5], ["Na", "2d", "1/3", "2/3", 0.383], ["Se", "2d", "1/3", "2/3", 0.8148], ["O", "6g", 0.0832, 0.3794, 0.7089]]}}, "values": {"formation_energy_eV_per_atom": -1.565, "energy_above_hull_meV_per_atom": 21, "cohesive_energy_eV_per_atom": 3.75, "band_gap_eV": 4.6, "gap_is_direct": false, "least_direct_gap_eV": 4.87, "density_g_per_cm3": 3.19, "volume_Å3_per_atom": 15.69, "magnetic_order": "none", "dimensions_of_bonding": 3, "is_polar": false, "nearest_neighbours_Å": {"Se–O": 1.7, "Na–O": 2.34, "K–O": 2.78}, "neighbours": {"K": "6 O at 2.78 Å", "Na1": "6 O at 2.41 Å [NaO₆ octahedron]", "Na2": "6 O (3 at 2.34 and 3 at 2.67 Å)", "Se": "3 O at 1.70 Å [SeO₃ trigonal pyramid]", "O": "1 Se at 1.70 Å, 3 Na (1 at 2.34, 1 at 2.41 and 1 at 2.67 Å) and 1 K at 2.78 Å"}, "shortest_distances_of_other_pairs_Å": {"Na–Se": 2.92, "Na–Na": 3.36, "K–Na": 3.39}, "lowest_mixture_of_other_formulas": [{"formula": "Na2SeO3", "space_group": "P2_1/c", "share_of_atoms": 0.5, "formation_energy_eV_per_atom": -1.573, "structure_is_from": "the Materials Project"}, {"formula": "KNaSeO3", "space_group": "P-3m1", "share_of_atoms": 0.5, "formation_energy_eV_per_atom": -1.598, "structure_is_from": "our own calculations"}], "energy_above_that_mixture_meV_per_atom": 21}, "notes_on_the_results": {"notes": ["Through its 6 O, Na1 shares edges with 6 Na, and corners with 6 Se. Through its 6 O, Na2 shares a face with 1 Se, edges with 6 Na, and corners with 3 Se. Through its 3 O, Se shares a face with 1 Na, and corners with 6 Na. That count leaves out K.", "No moments survive from a start with parallel spins.", "The band gap is indirect, from A to a point near k = (0.66, −0.33, 0.2). The least direct gap lies at a point near k = (0.6, −0.3, 0.2). Here k is in the reciprocal axes of the conventional cell."]}, "run_times": {"relaxation_and_ground_state": ["The learned potential PET-MAD, first guess at the structure, which DFT may not use (12 atoms): 8 s on 4 vCPUs (AMD EPYC).", "r²SCAN single point, 2 runs (12 atoms): 12 s (4×4×4 k-mesh, spin-polarised) and 13 s (294 k-points) on 4 vCPUs (Intel Xeon).", "r²SCAN relaxation (12 atoms, 4×4×4 k-mesh, 6 steps): 15 s on 4 vCPUs (Intel Xeon).", "r²SCAN single point with band energies, 3 runs (12 atoms, 4×4×4 k-mesh): from 9 s (bands at 19 k-points) to 15 s (bands at 53 k-points) on 4 vCPUs (Intel Xeon), summing to 34 s.", "Together these used 5.5 vCPU-minutes."]}}